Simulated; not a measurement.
{"formula": "CsAgO", "space_group": "I4/mmm", "property": "Bader charges", "method": {"name": "r²SCAN+rVV10, with Bader's analysis of the density", "program": "our DFT code", "known_error": "In our tests on over 100 crystals, our DFT code's and VASP's mean charges of an element differed by 0.01 e in the median, and by about 0.3 e at most, in perchlorates, where our DFT code's match a calculation with all the electrons."}, "notes": ["A Bader charge is not an oxidation state: in a salt it's usually smaller, and in an alloy it also counts how the atoms share the space.", "Our own script averages the atoms' charges, and gives any maximum of the density on a bond between two like atoms of a non-metal or metalloid to those atoms.", "The remaining notes are on the crystal's structure and ground state.", "A measured crystal that otherwise matches it is reported with a distortion to a lower symmetry, which the calculated one lacks.", "r²SCAN+rVV10 puts Cu's and Ag's filled d levels too high, so such a compound's gap is typically 0.8 to 1.5 eV too narrow, and can close."], "caution": "The crystal's structure or ground state is in some doubt; see the notes after the results.", "structure": {"cell": {"a": 10.131, "c": 6.129}, "sites": [["Cs", "8i", 0.3036, 0, 0], ["Ag", "8h", 0.3572, 0.3572, 0], ["O", "8j", 0.2144, 0.5, 0]], "relaxed_in": "r²SCAN+rVV10", "starting_structure": "a measured one from the Crystallography Open Database"}, "values": {"mean_charges_e": {"Cs": 0.8, "Ag": 0.34, "O": -1.14}, "mean_basin_volumes_Å3": {"Cs": 35.7, "Ag": 27.1, "O": 14.7}}, "ground_state": {"method": "r²SCAN+rVV10", "program": "our DFT code", "energy_above_hull_meV_per_atom": 0, "magnetic_order": "none"}, "notes_on_the_results": {"notes": ["The remaining notes are on the crystal's structure and ground state.", "The crystal's relaxation began in space group I4/m with 12 atoms in the primitive cell, and ended within 0.03 Å of the higher symmetry of space group I4/mmm.", "Learned potentials relaxed some other structures of this formula and put them higher, and DFT didn't calculate them, so one may still be lower."]}, "run_times": {"this_property": ["Our DFT code, r²SCAN+rVV10 single point with Bader charges (12 atoms, 160 k-points): 26 s on 4 vCPUs (AMD EPYC)."]}}